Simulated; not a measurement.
{"formula": "Ca3AgGa", "space_group": "Cmcm", "property": "plasma frequency and Fermi velocity", "method": {"name": "r²SCAN", "program": "The DFT code and BoltzTraP2 26.3.1", "known_error": "In our tests on 28 metals, its plasma frequencies missed the measured ones by 13% in the median and were mostly too high, most of all in the magnets Fe and FeSn, at 1.7 and 2.6 times the measured."}, "notes": ["BoltzTraP2 interpolated the bands from 335 irreducible k-points. The sums over the Fermi surface are at 300 K, without spin–orbit coupling. The plasma frequency is Drude's, unscreened. All electrons are taken to have one mean free path λ, which isn't calculated. Correlations that make electrons heavier are left out."], "structure": {"cell": {"a": 5.237, "b": 20.585, "c": 5.227}, "sites": [["Ca", "4c", 0, 0.0751, 0.25], ["Ca", "4c", 0, 0.2492, 0.25], ["Ca", "4c", 0, 0.4231, 0.25], ["Ag", "4c", 0, 0.6615, 0.25], ["Ga", "4c", 0, 0.8415, 0.25]], "relaxed_in": "r²SCAN", "starting_structure": "a calculated one from the Alexandria database"}, "values": {"plasma_frequency_eV": 3.93, "rms_fermi_velocity_1e5_m_per_s": 4.96, "resistivity_times_mean_free_path_1e-16_ohm_m2": 17.1, "lowest_plasma_frequency_eV": 3.32, "highest_plasma_frequency_eV": 4.34, "resistivity_times_mean_free_path_along_best_axis_1e-16_ohm_m2": 14.4, "resistivity_times_mean_free_path_along_worst_axis_1e-16_ohm_m2": 23.1}, "ground_state": {"method": "r²SCAN", "program": "dft", "energy_above_hull_meV_per_atom": 44, "magnetic_order": "none"}, "notes_on_the_results": {"notes": ["The plasma frequency is 4.34 eV along c, 4.07 along a and 3.32 along b, with a root mean square of 3.93. On their own k-mesh, these sums have 0.68 states per eV and atom at the Fermi level.", "The resistivity times λ is 14.4 × 10⁻¹⁶ Ω m² along c, 15.8 along a and 23.1 along b, with a harmonic mean of 17.1."]}, "run_times": {"this_property": ["r²SCAN single point with band energies, 5 runs (10 atoms, 160 k-points): from 10 s (bands at 60 k-points) to 33 s (bands at 320 k-points) on 16 vCPUs (AMD EPYC), summing to 1.9 min.", "BoltzTraP2, band interpolation and Boltzmann transport, 3 runs (10 atoms, 6 bands): from 3 s (60 irreducible k-points) to 5 s (335 irreducible k-points) on 4 vCPUs (Intel Xeon), summing to 12 s.", "Together these used 31 vCPU-minutes."]}}